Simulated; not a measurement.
{"formula": "LaIn3Te4", "space_group": "R-3m", "property": "electric field gradients and quadrupole couplings", "method": {"name": "r²SCAN+rVV10", "program": "dft", "known_error": "In our tests on 74 crystals, 83 quadrupole couplings of various elements lay typically 10% from the measured ones, and within 25% four times in five, though small ones can be far off."}, "notes": ["The gradients are for atoms at rest. Vzz is the tensor's principal value of largest size. A coupling is the size of eQVzz/h, for the isotope's tabulated quadrupole moment Q (Stone, IAEA, INDC(NDS)-0833, 2021). A site's number counts its element's sites in the structure's order.", "Spin–orbit coupling is left out, which can move the gradients at and beside In and Te. In our tests it moved some heavy elements' by next to nothing, and Bi's in Bi₂Se₃ by over half."], "caution": "Some of these results are doubtful; see the notes after them.", "values": {"sites": {"La": {"Vzz_1e21_V_per_m2": -0.34, "asymmetry": 0.0, "isotope": "139La", "quadrupole_coupling_size_MHz": 1.67, "highest_NQR_line_MHz": 0.359}, "In1": {"Vzz_1e21_V_per_m2": 0.8, "asymmetry": 0.0, "Vzz_axis": "along c", "isotope": "115In", "quadrupole_coupling_size_MHz": 14.9, "highest_NQR_line_MHz": 2.48}, "In2": {"Vzz_1e21_V_per_m2": 1.04, "asymmetry": 0.0, "Vzz_axis": "along c", "isotope": "115In", "quadrupole_coupling_size_MHz": 19.3, "highest_NQR_line_MHz": 3.22}, "Te1": {"Vzz_1e21_V_per_m2": -2.55, "asymmetry": 0.0}, "Te2": {"Vzz_1e21_V_per_m2": 6.0, "asymmetry": 0.0}}}, "structure": {"cell": {"a": 4.484, "c": 45.494}, "sites": [["La", "3a", 0, 0, 0], ["In", "3b", 0, 0, 0.5], ["In", "6c", 0, 0, 0.2444], ["Te", "6c", 0, 0, 0.1297], ["Te", "6c", 0, 0, 0.3753]], "relaxed_in": "r²SCAN+rVV10", "starting_structure": "a calculated one from the Alexandria database"}, "ground_state": {"method": "r²SCAN+rVV10", "program": "dft", "energy_above_hull_meV_per_atom": 118, "magnetic_order": "none"}, "notes_on_the_results": {"notes": ["By Löwdin's projections, In1's p orbital along the axis of Vzz holds 0.53 electrons, and the two across it 0.55 each on average; In2's p orbital along the axis of Vzz holds 0.43 electrons, and the two across it 0.43 each on average. These counts move charge from anions to cations, so they compare only between sites with like neighbours, and to about 0.03 electron. In our tests an imbalance of under 0.2 electron followed the gradient poorly.", "At La, Te1 and Te2, a coarser mesh of k-points may change the gradient by up to a quarter, or by 0.04 × 10²¹ V/m² where it is small."]}, "run_times": {"this_property": ["r²SCAN+rVV10 single point with electric field gradients, 2 runs (8 atoms): 13 s (784 k-points) and 25 s (1,682 k-points) on 16 vCPUs (AMD EPYC).", "r²SCAN+rVV10 single point (8 atoms, 432 k-points): 32 s on 4 vCPUs (AMD EPYC).", "Together these used 12 vCPU-minutes."]}}